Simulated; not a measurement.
{"step": "CuF* → Cu* + F*", "face": "Cu(111)", "about": "Part of a network of reactions for the thermal atomic layer deposition of Cu on itself. The slab was cut from the crystal at rev-vdW-DF2's lattice (a = 3.608 Å), and is 6.2 Å thick, with its lowest 50% of atoms held. In rev-vdW-DF2's tests of this slab with Cl, CO and an adatom, a finer k-mesh than the energies' moved an energy of adsorption by up to 0.02 eV (1.4%), a wider cell (where the site was the same) by 0.03 eV (2.2%), and more held layers by 0.04 eV (3.0%), where the percentages are of those energies' mean size.", "method": "Plane-wave PAW DFT in our DFT code. rev-vdW-DF2 made the structures and vibrations, from starts that learned potentials proposed, and r²SCAN+rVV10, optB88-vdW and RPBE are single points on those structures. optB88-vdW is close kin to rev-vdW-DF2, so their agreement shows little, and RPBE has no dispersion, so it binds large fragments too weakly. A star marks what is adsorbed. Each fragment is alone in its cell on a clean face, where a film that grows is crowded and rough. Energies are electronic, with no zero-point energy unless they say so. The slab is Cu64, with its lowest 32 atoms held, in a cell of 0.90 nm² by 22.5 Å, with a dipole correction. Its k-mesh is 2×2 shifted for structures and 4×4 shifted for energies, which are extrapolated from a Gaussian smearing of 0.2 eV. Each energy had a search for lower electronic states. rev-vdW-DF2's also tested for a magnet, and the other methods have spin only where it found one. Wavenumbers are with the slab held still, so by the reduced mass the stretch of a bond to one of its atoms is too low, by up to about half where that atom is much the lighter. Reactants and products are each at their lowest found, and apart, from runs that aren't among those timed here. Free molecules and solids were relaxed in rev-vdW-DF2 too, in cells and meshes of their own, and each method has one cutoff for them and the slab. Atoms count as bonded within 1.22 times the sum of their covalent radii plus 0.1 Å, and hollows of different stacking aren't told apart.", "search": "The learned potential PET-MAD began 18 scans and 40 guesses with the bonds half made, and refined the lowest, which it also tried at 24 other places. Another learned potential climbed from 32 copies of the lowest tops. DFT tried 4 of the lowest paths, and a lower one may exist. Moves between sites and conformers are taken to be faster than the step. One calculator jumped between all these structures, which is the likely cause of any warning on its trajectory's energy.", "known_errors": ["Against 15 barriers of small molecules on Ru, Rh, Ir and NiAl, derived from measurements (three are those of functionals that match molecular beams, one of them RPBE), the mean absolute error was 0.41 eV (46% of the mean size) in rev-vdW-DF2, 0.50 (55%) in r²SCAN+rVV10, 0.35 (39%) in optB88-vdW and 0.16 (18%) in RPBE. On average rev-vdW-DF2 put the 7 from the gas 0.56 eV (77%) too low, the 5 splittings on the surface 0.29 eV (31%) too low and the 3 recombinations 0.28 eV (22%) too high. In rev-vdW-DF2, 29 differences between them of over 0.2 eV (0.87 on average) were 58% off, and 86% had the right sign. So rev-vdW-DF2 missed our pass mark (0.2 eV and 25%, with differences under 50% off and 85% right in sign). RPBE met it. Trends between faces are barely tested. No measured case had a halogen, a precursor or a large ligand, or was on Mo or a silicide.", "In all 26 whole reactions that were checked against tabulated enthalpies (of metal halides, carbonyls and RuO₄), all four methods put the way from the gaseous precursor to the film too far uphill, by a mean 1.6 to 1.9 eV a molecule (47% to 57% of the mean size). Their spread doesn't show this error, and how it's shared among the steps is unknown.", "A random 162 steps were searched again on PET-MAD alone, about three times as hard and from another seed. In rev-vdW-DF2 its top was over 0.1 eV lower (about 14% of a typical barrier) in 24, and that much higher in 11. Only 10 of the lower ones were converged saddles that lead to the products, and those were at most 0.5 eV lower.", "As a test of the program alone, VASP made r²SCAN+rVV10 single points on the same structures for 1099 steps of smaller fragments without spin. Its barriers differed from our DFT code's by a mean 0.004 eV (0.6% of their mean size), and by at most 0.03."], "outcome": "The top is a saddle that was converged on DFT's forces, with a negative curvature along its mode. DFT relaxations from its two sides gave the structures before and after it. Those could stop at 0.05 eV/Å, so either may be a shelf and no true minimum.", "top_above_the_reactants_eV": {"rev-vdW-DF2": 0.18, "r²SCAN+rVV10": 0.17, "optB88-vdW": 0.18, "RPBE": 0.23, "range": "0.06 eV, 32% of their mean size (0.01 eV without RPBE)"}, "top_above_the_free_molecule_eV": {"rev-vdW-DF2": -2.23, "r²SCAN+rVV10": -2.75, "optB88-vdW": -2.26, "RPBE": -1.55, "range": "1.20 eV, 55% of their mean size (0.52 eV without RPBE)", "signs": "agree"}, "reaction_energy_eV": {"rev-vdW-DF2": 0.03, "r²SCAN+rVV10": -0.02, "optB88-vdW": 0.03, "RPBE": 0.12, "range": "0.14 eV, of values near zero (0.05 eV without RPBE)", "signs": "too near zero to tell"}, "rates": {"about": "By transition-state theory, at kT/h over the highest in free energy of the top and the two sides, with no tunnelling, diffusion or count of equivalent paths. Where two fragments meet, a constant is per site, and is to be multiplied by both coverages. The adsorbate's atoms vibrate harmonically on a rigid slab, with imaginary modes and those under 50 cm⁻¹ raised to that, which understates the entropy of what is loosely bound.", "°C": [200, 300, 400], "forward": {"rev-vdW-DF2_zero_point_change_to_the_top_eV": -0.02, "rev-vdW-DF2_prefactor_over_the_top_at_300_°C_per_s": "5.3e+12", "log10_rate_constant_per_s": {"rev-vdW-DF2": [11.0, 11.3, 11.6], "r²SCAN+rVV10": [11.1, 11.4, 11.6], "optB88-vdW": [11.0, 11.3, 11.6], "RPBE": [10.4, 10.9, 11.2], "range": [0.7, 0.5, 0.4], "range_without_RPBE": [0.1, 0.1, 0.0]}}, "backward": {"rev-vdW-DF2_zero_point_change_to_the_top_eV": -0.02, "rev-vdW-DF2_prefactor_over_the_top_at_300_°C_per_s": "6.9e+12", "log10_rate_constant_per_s": {"rev-vdW-DF2": [11.4, 11.7, 11.8], "r²SCAN+rVV10": [10.9, 11.3, 11.5], "optB88-vdW": [11.5, 11.7, 11.9], "RPBE": [11.8, 12.0, 12.1], "range": [0.9, 0.7, 0.6], "range_without_RPBE": [0.6, 0.4, 0.4]}}, "from_the_gas": {"about": "Of an ideal gas that is trapped at every collision, and then either leaves or takes this step, on 15 sites a nm².", "collisions_per_site_and_s_at_10_Pa": [8900.0, 8100.0, 7500.0], "log10_chance_per_collision": {"rev-vdW-DF2": [0.0, 0.0, 0.0], "r²SCAN+rVV10": [0.0, 0.0, 0.0], "optB88-vdW": [0.0, 0.0, 0.0], "RPBE": [0.0, 0.0, 0.0], "range": [0.0, 0.0, 0.0], "range_without_RPBE": [0.0, 0.0, 0.0]}}}, "in_rev-vdW-DF2": {"apart": {"CuF*": "Cu to 3 Cu; F to 1 Cu", "Cu*": "Cu to 3 Cu", "F*": "F to 3 Cu"}, "along_the_path": {"before": {"eV_against_the_top_on_the_structures_mesh": -0.2, "parting_Cu1–F2_Å": 1.93, "bonded": "Cu to 3 Cu; F to 1 Cu"}, "top": {"eV_against_the_top_on_the_structures_mesh": 0.0, "parting_Cu1–F2_Å": 2.37, "bonded": "Cu to 3 Cu; F to 2 Cu"}, "after": {"eV_against_the_top_on_the_structures_mesh": -0.14, "parting_Cu1–F2_Å": 3.91, "bonded": "Cu to 3 Cu; F to 3 Cu"}}, "at_the_top": {"bonds_to_the_slab_Å": {"Cu1–Cu(s)": [2.34, 2.39, 2.46], "F2–Cu(s)": [2.1, 2.19]}, "bader_charge_e": -0.53, "bader_charges_e": {"Cu1": 0.18, "F2": -0.71}, "work_function_eV": {"clean": 5.02, "with_it": 4.94}, "d_band_centre_of_the_bonded_atoms_when_clean_eV": -2.44, "largest_move_of_a_slab_atom_Å": 0.15, "wavenumbers_cm-1": "70i 64 94 108 179 259", "structure_Å": "Cu1 0.00 0.00 1.82; F2 1.06 2.11 1.66; Cu(s) -0.12 -1.72 0.07; Cu(s) -1.43 0.48 -0.03; Cu(s) 1.23 0.44 -0.12; Cu(s) -0.16 2.70 0.06; Cu(s) 2.46 2.71 0.08"}}, "notes": ["No barrier was sought between the gas and its adsorbed state."], "run_times": ["a search for a fragment's poses with the learned potential PET-MAD (66 atoms): 146 s on 16 vCPUs (AMD EPYC).", "a search for a step's saddles with the learned potential PET-MAD (66 atoms): 378 s on 16 vCPUs (Intel Xeon).", "rev-vdW-DF2 search for a saddle and its ends in our DFT code, with the learned potential PET-MAD choosing the steps, 2 runs (66 atoms): 944 to 2,142 s each on 16 vCPUs (Intel Xeon).", "rev-vdW-DF2 relaxation of a slab in our DFT code (64 atoms): 33 s on 16 vCPUs (AMD EPYC).", "rev-vdW-DF2 single point on a slab in our DFT code, with a search for lower electronic states, 3 runs (64 to 66 atoms): 61 to 509 s each on 16 vCPUs (AMD EPYC, Intel Xeon).", "r²SCAN+rVV10 single point on a slab in our DFT code, with a search for lower electronic states, 2 runs (64 to 66 atoms): 156 to 464 s each on 16 vCPUs (AMD EPYC, Intel Xeon).", "optB88-vdW single point on a slab in our DFT code, with a search for lower electronic states, 2 runs (64 to 66 atoms): 51 to 248 s each on 16 vCPUs (AMD EPYC, Intel Xeon).", "RPBE single point on a slab in our DFT code, with a search for lower electronic states, 2 runs (64 to 66 atoms): 42 to 101 s each on 16 vCPUs (AMD EPYC, Intel Xeon).", "searches for saddles and their ends with a learned potential, and not DFT (66 atoms): 16 s on one shared H100.", "rev-vdW-DF2 force constants of an adsorbate by finite differences in our DFT code (66 atoms): 457 s on 16 vCPUs (Intel Xeon)."]}